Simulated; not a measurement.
{"formula": "Mg2SiO4", "space_group": "P-3m1", "property": "point defect", "of": {"defect": "Al on Mg's site", "site": ["Mg", "3f", 0.5, 0, 0.5]}, "method": {"name": "r²SCAN supercell at one k-point, searched from several starting structures in PBEsol, corrected for its size, and set against HSE06's band edges", "program": "VASP 6.6.1, with our DFT code for the band edges and the permittivity, and pydefect 0.10.1 for the correction", "known_error": "Twenty donors' levels were 0.15 eV from measured ones on average, but the seven deeper than 0.1 eV were 0.4 off and the worst 1.4; formation energies were 0.5 eV off for Schottky and Frenkel pairs, nearly all in halides, and a like calculation of neutral oxygen vacancies was 0.8 eV off."}, "notes": ["Charges from +1 to −1 were calculated, in a supercell of 84 atoms whose images lie 9.6 Å apart. There, at one mean-value k-point, away from Γ, VASP relaxed twelve defect structures with PBEsol, and then, with r²SCAN, the best at each charge that the defect held. A relaxation stops, often at its first step in the second functional, once it is predicted to gain under 4 meV more in the first or 8 meV in the second, and that gain is counted. One that runs out of steps may have up to 50 meV left. The size correction (after Kumagai and Oba) uses a static permittivity of 6.7 to 7.9 by axis. Of two sites it is on the one that is lowest at a charge of +1, by 1.08 eV in PBEsol. Its other charges were started only there, and on another site its levels may differ.", "The remaining notes are on the crystal's structure and ground state.", "A real form can lie above another if it is made at high pressure or temperature. DFT can also misrank two forms, as r²SCAN puts rutile above anatase, and hcp Co above bcc.", "The gap in r²SCAN is typically 20 to 30% too narrow, by our tests."], "caution": "Some of these results are doubtful; see the notes after them.", "values": {"host_band_gap_eV": 6.67, "stable_charges": [1, 0], "further_charges_may_be_stable": true, "transition_levels": [{"charges": "+1/0", "above_valence_band_eV": null, "below_conduction_band_eV": null}], "formation_energy_with_fermi_level_at_valence_band_top_eV": {"+1": -3.6, "0": null}, "formation_energy_with_fermi_level_in_mid_gap_eV": -0.27, "growth_for_these_energies": {"favours_the_defect": "most", "chemical_potentials_from_elements_at_0_K_eV": {"Al": -1.39, "Mg": -1.35}, "in_equilibrium_with": ["the phases into which the crystal would decompose, in its place", "elemental Si", "solid Mg₁₄Si₅O₂₄", "solid MgSiO₃ from the Materials Project", "solid MgAl₂O₄ from the Materials Project"]}}, "structure": {"cell": {"a": 5.939, "c": 4.777}, "sites": [["Mg", "1a", 0, 0, 0], ["Mg", "3f", 0.5, 0, 0.5], ["Si", "2d", "1/3", "2/3", 0.073], ["O", "2d", "1/3", "2/3", 0.735], ["O", "6i", 0.1884, 0.8116, 0.2232]], "relaxed_in": "r²SCAN", "starting_structure": "a calculated one from the Materials Project"}, "ground_state": {"method": "r²SCAN", "program": "our DFT code", "energy_above_hull_meV_per_atom": 66, "magnetic_order": "none"}, "notes_on_the_results": {"notes": ["Aligned by the mean electrostatic potential, HSE06's valence-band top lies 0.87 eV below r²SCAN's, and its conduction-band bottom 0.18 eV above r²SCAN's, whose gap is 5.62 eV with the supercell's settings. Unless it is said below, a deep level stays put while those edges move, so its depth changes by that edge's shift.", "The level (+1/0) isn't settled: at a charge of 0, the search for a trapped electron found only one that has at most a quarter of its orbital on any one atom, and whose depth this method can't give. Such a carrier can still be a small polaron that one atom shares with its neighbours. By r²SCAN or r²SCAN+rVV10, with the self-interaction taken out, most that we examined had over two thirds of their orbital on seven atoms. Whatever that state's energy, the charges +1 and −1 cross 6.58 eV above the valence-band top and 0.08 eV below the conduction-band bottom, so the donor level is at least that deep.", "At a charge of +1, it has 6 O at 1.94 Å, where Mg had 6 O at 2.05 to 2.09 Å. At a charge of −1, it has 4 O at 1.72 to 2.08 Å, where Mg had 6 O at 2.05 to 2.09 Å (of which 2 O are now 2.71 to 3.32 Å away), and lies 0.6 Å off the site, and 2 O atoms have moved 1.0 Å off their sites.", "Lower forms of this crystal don't count as competing phases. So where a listed phase is only such a form with defects in it, as judged by its atoms' distances to their neighbours, its energy is raised by this crystal's height above that form. These energies put the crystal 38 meV per atom above its competing phases of other formulas, so it is taken as level with them, which narrows the chemical potentials' range or fixes them.", "At a charge of −1 the extra electrons spread widely from each of the search's usual starting structures that settled in PBEsol, whose conduction band lies too low. So four distorted starting structures were relaxed again at a k-point where that band lies 1.14 eV higher. The lowest structure that kept those electrons localised was relaxed in r²SCAN at the usual k-point, and kept them there too.", "These further numbers aren't settled. At a charge of 0 the search for a trapped electron found one that is bound by 0.62 eV, but only 19% of it lies on its leading atom. The distortion that traps the electron costs 2.91 eV, so that its light would peak at 3.14 eV.", "Whether a charge more negative than 0 is stable isn't known, since that turns on an energy that this method can't give.", "These numbers aren't settled, and are only for information. With the Fermi level at the valence-band top, the formation energy came out at 2.97 eV or less at a charge of 0 and 9.57 eV at −1. A bound isn't a run's energy, but that of the next charge with a weakly bound carrier added.", "O₂ is taken as no richer than at 1000 K and 1 bar, and all else is at 0 K. With the Fermi level less than 3.60 eV above the valence-band top its energy is below zero, so it would form until it had pushed the Fermi level back.", "Only the nearest neighbours are listed, so longer bonds may be left out. HSE06 often makes so wide a gap too narrow, by a few tenths of an eV or, in the widest, by over 2 eV, so levels may lie further from one edge or both than is given, and one just inside the true gap may be missed. The edges' error also passes into the formation energies of charged states, and of those with a shallow or localised carrier.", "The remaining notes are on the crystal's structure and ground state.", "The crystal lies 66 meV per atom above another structure of this formula, a measured one (COD 9014297) in space group Pnma."]}, "run_times": {"this_property": ["Our DFT code, r²SCAN single point (14 atoms, 80 k-points): 6 s on 4 vCPUs (AMD EPYC).", "Our DFT code, HSE06 single point (14 atoms, 48 k-points): 13 s on 16 vCPUs (AMD EPYC).", "Our DFT code, r²SCAN single point with band energies (14 atoms, 150 k-points, bands at 4 k-points): 9 s on 4 vCPUs (AMD EPYC).", "Our DFT code, r²SCAN DFPT Γ-point phonons, permittivity and Born charges with their ground state (14 atoms, 80 k-points, further k-points of its own for the field's response): 19 s on 16 vCPUs (AMD EPYC).", "pydefect, finite-size charge corrections, 18 runs: 2 to 5 s each on 4 vCPUs, summing to 58 s.", "Its runs, timed or not, include those on the perfect crystal, and any on an element, but not those behind its hull of competing phases."]}}